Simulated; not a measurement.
{"subject": "A step of wet etching: the Si–H bond of SiH(SiH₃)F–H, attacked in water by F⁻, with 3 further water molecules", "context": "The cluster is a free molecule that stands for one site of silicon, with no lattice to hold it. The etchant is met in ammonium fluoride and buffered HF. Clusters and etchants are crossed systematically, so this needn't be a workable etch, and one step's rate isn't a film's etch rate.", "cluster_smiles": "F[SiH:1]([SiH3])[H:2]", "etchant_smiles": "[F-:3]", "numbered_atoms": "1 is the centre, 2 leaves it, and 3 or an atom like it attacks. Protons on N, O, S and halogens are free to move, so the names are of the starting forms.", "total_charge": -1, "method": {"search": "A learned potential (OrbMol-v2), with a correction for the solvent that we fitted to DFT, searched at random for the complexes, intermediates and saddles, with protons passing directly or by way of the other molecules. It kept only paths on which the named etchant breaks the named bond, though a water may bind the centre too, and which leave the cluster's other bonds whole. So an attack by another of the molecules, on another bond or on a capping group may be faster. Most of that search ran on a quicker network that we taught to copy the potential, which then refined the lowest. All structures are closed shells, so no path by way of radicals, or of the solid's own electrons and holes, was searched.", "structures_and_vibrations": "B3LYP-D4 in PySCF, in a C-PCM continuum of water with SMD's radii (but at least 2 Å for metals), then converged the lowest candidates, followed each saddle downhill to both its ends by relaxations in short steps, and gave the vibrations, by differences of its forces. Its basis is def2-SVP on H to F, and def2-TZVP on heavier atoms without the main groups' f functions, with diffuse functions on N, chalcogens and halogens. Every structure, vibration and energy here is from DFT or beyond. ", "energies": "Final energies are single points by PySCF, in the def2-TZVPD basis with density fitting, in SMD's continuum of water at 25 °C, with SMD18's radii for Br and I and at least 2 Å for each metal. Elements past Kr have def2's scalar-relativistic core potentials, and there is no other relativity, no spin–orbit coupling and no counterpoise correction. The second continuum is C-PCM, with 1.2 times the van der Waals radii (1.32 Å for H, and at least 2.4 Å for metals) and no surface tensions. The values in a vacuum are on the same structures. There most ions with two or more negative charges don't bind their last electrons, which only the basis holds in. CCSD(T) is a composite estimate of its basis limit in a vacuum, with ωB97M-V's solvation energy added: Hartree–Fock in quadruple zeta, MP2's correlation extrapolated from triple and quadruple zeta (both by PySCF), and Psi4's DLPNO-CCSD(T) less its local MP2 in triple zeta, with its normal cut-offs, but for a tight one on pairs and looser ones on triples. The bases are jun-cc-pV(n+d)Z for H, B to F and Al to Cl, cc-pwCVnZ for the d block, and aug-cc-pwCVnZ less its highest diffuse shell for the heavier p block, with core potentials from Cu on. The d block's outer cores and the heavier p block's d shells are correlated, and other cores are frozen. On 14 small reactions of ours, the local approximation was 0.014 eV (0.6% of their mean size) from canonical CCSD(T) on average, and at most 0.04 eV (3%), and bound every complex a little too weakly.", "charges_and_bond_orders": "Charges, Wiberg's bond orders (both in intrinsic atomic orbitals) and frontier levels are ωB97M-V's in SMD. Atoms are numbered by their lines in that point's own structure, and angles are in degrees.", "free_energies": "A free energy adds to each method's energy the zero-point and thermal terms of a rigid rotor and harmonic oscillator, with Grimme's free-rotor entropy for soft modes, at 1 mol/L. Each state is the lowest arrangement that was found for it, with no symmetry number or entropy of conformers, so values are for one bond. Changes of conformer and of hydrogen bonds, the moves of protons away from an intermediate's centre or within the reactants' and products' complexes, and a metal's uptake of water are all taken to be fast.", "barriers_and_rates": "The barrier is the largest rise in free energy along the path, from the separate reactants, their complex, or any intermediate that is reached before that rise's top. B3LYP-D4, with estimated thermal terms, judges which minima off the path are so reached. But where such a minimum seemed deep enough to raise the barrier, and its way in lay within about 30 kJ/mol of that top, ωB97M-V at 25 °C settles it for all methods. Every method's barrier is along the path that is lowest by ωB97M-V, which needn't be its own lowest. Rates are Eyring's, with no tunnelling or recrossing. The continuum is that of pure water at 25 °C at every temperature, which is a rough stand-in for a hot or concentrated bath, and its own entropy is counted in the energy. Bringing molecules together costs a gas's entropy here, so a barrier from the separate reactants probably grows too fast with temperature, by roughly 15 kJ/mol in 100 K, and these rates give no reliable activation energy."}, "known_errors": "These calculations missed their check against measurements, in every method. On 31 measured rates of molecules in water, ωB97M-V's barriers are 13 kJ/mol (17%) off on average, which is over a hundredfold in rate. It orders 49 of 53 clearly different pairs of molecules' rates rightly, but its differences are about as far off as the measured ones are large. Against 19 etch rates of Si, Ge and their compounds, each taken as one site's barrier, it's 27 kJ/mol (30%) off, and orders only 16 of 21 clear pairs rightly, so it doesn't predict selectivities. Its 22 activation energies are 30 kJ/mol (51%) too low on average. No molecule tested an oxidation, fluoride's attack on Si, or any bond of Si or Ge but Si–O, and nothing tested HfO₂, ZrO₂, a low-k film or any III–V compound but AlN. For Si–Si and Si–H bonds, ωB97M-V's barriers are 4 kJ/mol (5%) off on average against five etch rates of silicon, in baths with no oxidant. In our own tests, three new searches in place of the one, with an earlier and less thorough way of following them up, moved 102 barriers by 4 kJ/mol (6%) on average, 13 of them by over 10, and by at most 26. Converging and vibrating the structures again in a triple-zeta basis on every atom moved 21 smaller cases' barriers by 1.2 kJ/mol (1.4%) on average, and by at most 4. The forces leave out the grid's response. Adding it, on a finer grid, moved 34 structures' free energies by 0.3 kJ/mol on average (0.4% of a typical barrier), and by at most 3.", "separate_reactants": {"about": "The zero of every level is the cluster alone at 1 mol/L, and the etchant together with its waters at 1 mol/L, each in the continuum.", "cluster": {"centre": "Si2", "centre's_charge": 0.93, "centre's_neighbours": [{"atoms": "Si2–H4", "group": "H, which leaves", "length_ang": 1.483, "bond_order": 0.92, "charge": -0.16}, {"atoms": "Si2–F1", "group": "F", "length_ang": 1.64, "bond_order": 0.6, "charge": -0.6, "hydrogen_bonds_accepted": 0, "angle_from_the_leaving_atom": 106}, {"atoms": "Si2–Si3", "group": "SiH₃", "length_ang": 2.348, "bond_order": 0.98, "charge": 0.37, "angle_from_the_leaving_atom": 113}, {"atoms": "Si2–H5", "group": "H", "length_ang": 1.483, "bond_order": 0.92, "charge": -0.16, "angle_from_the_leaving_atom": 110}], "highest_filled_eV": -10.294, "lowest_empty_eV": 0.876}, "etchant_with_its_waters": {"molecules": "F⁻ + 3 H₂O", "highest_filled_eV": -11.043, "imaginary_modes_counted_as_real_per_cm": ["44i"]}}, "mechanism": "associative: the centre takes a new group, and the bond breaks afterwards", "lowest_path_found": [{"point": "the reactants' complex", "molecules": "Si₂H₅F + F⁻ + 3 H₂O", "free_energy_at_25_C_kJ_per_mol": {"ωB97M-V": 25.4, "PBE0-D3(BJ)": 30.2, "r²SCAN-D4": 24.4, "LC-ωPBE-D3(BJ)": 29.9, "CCSD(T)": 29.3, "ωB97M-V in C-PCM": 30.8}, "energy_without_thermal_terms_by_ωB97M-V_kJ_per_mol": -27.5, "centre": "Si2", "centre's_charge": 0.92, "centre's_neighbours": [{"atoms": "Si2–H4", "group": "H, which leaves", "length_ang": 1.491, "bond_order": 0.9, "charge": -0.19}, {"atoms": "Si2–F1", "group": "F", "length_ang": 1.641, "bond_order": 0.6, "charge": -0.6, "hydrogen_bonds_accepted": 0, "angle_from_the_leaving_atom": 103}, {"atoms": "Si2–Si3", "group": "SiH₃", "length_ang": 2.345, "bond_order": 0.97, "charge": 0.38, "angle_from_the_leaving_atom": 110}, {"atoms": "Si2–H9", "group": "H", "length_ang": 1.478, "bond_order": 0.92, "charge": -0.16, "angle_from_the_leaving_atom": 107}], "imaginary_modes_counted_as_real_per_cm": ["11i"]}, {"point": "held point 1", "what": "No lower saddle was found for this part, in which Si2–F5 forms. In its place this is the structure relaxed with Si2–F5 held apart, from which DFT falls to the bonded side when it's let go.", "force_left_on_that_bond_eV_per_ang": 0.11, "free_energy_at_25_C_kJ_per_mol": {"ωB97M-V": 30.3, "PBE0-D3(BJ)": 31.9, "r²SCAN-D4": 28.9, "LC-ωPBE-D3(BJ)": 31.1, "CCSD(T)": 33.0, "ωB97M-V in C-PCM": 35.2}, "energy_without_thermal_terms_by_ωB97M-V_kJ_per_mol": -23.7, "centre": "Si2", "centre's_charge": 0.91, "centre's_neighbours": [{"atoms": "Si2–H4", "group": "H, which leaves", "length_ang": 1.48, "bond_order": 0.92, "charge": -0.16}, {"atoms": "Si2–F1", "group": "F", "length_ang": 1.646, "bond_order": 0.59, "charge": -0.6, "hydrogen_bonds_accepted": 0, "angle_from_the_leaving_atom": 105}, {"atoms": "Si2–Si3", "group": "SiH₃", "length_ang": 2.351, "bond_order": 0.98, "charge": 0.36, "angle_from_the_leaving_atom": 115}, {"atoms": "Si2–F5", "group": "F", "length_ang": 3.276, "bond_order": 0.03, "charge": -0.69, "hydrogen_bonds_accepted": 3, "angle_from_the_leaving_atom": 69}, {"atoms": "Si2–H9", "group": "H", "length_ang": 1.481, "bond_order": 0.92, "charge": -0.16, "angle_from_the_leaving_atom": 111}]}, {"point": "intermediate 1", "what": "an adduct", "molecules": "Si₂H₅F₂⁻ + 3 H₂O", "free_energy_at_25_C_kJ_per_mol": {"ωB97M-V": -1.0, "PBE0-D3(BJ)": 6.5, "r²SCAN-D4": 1.4, "LC-ωPBE-D3(BJ)": 5.9, "CCSD(T)": 7.5, "ωB97M-V in C-PCM": -5.2}, "energy_without_thermal_terms_by_ωB97M-V_kJ_per_mol": -69.5, "centre": "Si2", "centre's_charge": 0.95, "centre's_neighbours": [{"atoms": "Si2–H4", "group": "H, which leaves", "length_ang": 1.485, "bond_order": 0.9, "charge": -0.2}, {"atoms": "Si2–F1", "group": "F", "length_ang": 1.792, "bond_order": 0.41, "charge": -0.67, "hydrogen_bonds_accepted": 1, "angle_from_the_leaving_atom": 90}, {"atoms": "Si2–Si3", "group": "SiH₃", "length_ang": 2.357, "bond_order": 0.95, "charge": 0.3, "angle_from_the_leaving_atom": 123}, {"atoms": "Si2–F5", "group": "F", "length_ang": 1.825, "bond_order": 0.38, "charge": -0.66, "hydrogen_bonds_accepted": 1, "angle_from_the_leaving_atom": 88}, {"atoms": "Si2–H9", "group": "H", "length_ang": 1.486, "bond_order": 0.91, "charge": -0.19, "angle_from_the_leaving_atom": 118}]}, {"point": "saddle 1", "what": "Between the two ends of its descents, Si2–H4 breaks and H17 moves from O8 to H4.", "unstable_mode_per_cm": "479i", "that_mode_mostly_changes": ["O8–H17", "Si2–H4"], "free_energy_at_25_C_kJ_per_mol": {"ωB97M-V": 91.0, "PBE0-D3(BJ)": 83.9, "r²SCAN-D4": 70.0, "LC-ωPBE-D3(BJ)": 97.9, "CCSD(T)": 98.9, "ωB97M-V in C-PCM": 87.9}, "energy_without_thermal_terms_by_ωB97M-V_kJ_per_mol": 39.2, "centre": "Si2", "centre's_charge": 1.25, "centre's_neighbours": [{"atoms": "Si2–H4", "group": "H₂, which leaves", "length_ang": 2.09, "bond_order": 0.18, "charge": -0.25}, {"atoms": "Si2–F1", "group": "F", "length_ang": 1.656, "bond_order": 0.56, "charge": -0.62, "hydrogen_bonds_accepted": 0, "angle_from_the_leaving_atom": 177}, {"atoms": "Si2–Si3", "group": "SiH₃", "length_ang": 2.335, "bond_order": 0.95, "charge": 0.35, "angle_from_the_leaving_atom": 72}, {"atoms": "Si2–F5", "group": "F", "length_ang": 1.636, "bond_order": 0.6, "charge": -0.59, "hydrogen_bonds_accepted": 0, "angle_from_the_leaving_atom": 83}, {"atoms": "Si2–H9", "group": "H", "length_ang": 1.473, "bond_order": 0.88, "charge": -0.18, "angle_from_the_leaving_atom": 82}], "other_changing_bonds": [{"atoms": "H4–H17", "length_ang": 0.916, "bond_order": 0.59}, {"atoms": "O8–H17", "length_ang": 1.398, "bond_order": 0.29}]}, {"point": "the products' complex", "molecules": "Si₂H₅OF₂⁻ + H₂ + 2 H₂O", "free_energy_at_25_C_kJ_per_mol": {"ωB97M-V": -79.3, "PBE0-D3(BJ)": -64.1, "r²SCAN-D4": -80.1, "LC-ωPBE-D3(BJ)": -69.0, "CCSD(T)": -73.6, "ωB97M-V in C-PCM": -88.0}, "energy_without_thermal_terms_by_ωB97M-V_kJ_per_mol": -125.9, "centre": "Si2", "centre's_charge": 1.32, "centre's_neighbours": [{"atoms": "Si2–H4", "group": "H₂, which leaves", "length_ang": 3.608, "bond_order": 0, "charge": 0.0}, {"atoms": "Si2–F1", "group": "F", "length_ang": 1.765, "bond_order": 0.43, "charge": -0.65, "hydrogen_bonds_accepted": 1}, {"atoms": "Si2–Si3", "group": "SiH₃", "length_ang": 2.357, "bond_order": 0.9, "charge": 0.26}, {"atoms": "Si2–F5", "group": "F", "length_ang": 1.766, "bond_order": 0.44, "charge": -0.68, "hydrogen_bonds_accepted": 0}, {"atoms": "Si2–O7", "group": "OH", "length_ang": 1.703, "bond_order": 0.67, "charge": -0.88, "hydrogen_bonds_accepted": 1}, {"atoms": "Si2–H9", "group": "H", "length_ang": 1.486, "bond_order": 0.85, "charge": -0.23}]}], "barrier": {"at_25_C_kJ_per_mol": {"ωB97M-V": 92.0, "PBE0-D3(BJ)": 83.9, "r²SCAN-D4": 70.0, "LC-ωPBE-D3(BJ)": 97.9, "CCSD(T)": 98.9, "ωB97M-V in C-PCM": 93.1}, "range_over_the_methods_kJ_per_mol": 28.9, "that_range_as_percent_of_ωB97M-V's_barrier": 31, "by_ωB97M-V_it_runs": "from intermediate 1 to saddle 1", "its_parts_by_ωB97M-V_kJ_per_mol": {"energy_in_a_vacuum": 103.7, "the_continuum": 5.0, "zero_point_energy": -14.8, "thermal_enthalpy": -1.0, "minus_T_times_entropy": -1.1}, "the_same_rise_by_the_structures'_B3LYP-D4_kJ_per_mol": 86.4}, "rates": [{"celsius": 25, "barrier_by_ωB97M-V_kJ_per_mol": 92.0, "log10_of_the_rate_per_second_with_1_mol_per_L_of_etchant": {"ωB97M-V": -3.3, "PBE0-D3(BJ)": -1.9, "r²SCAN-D4": 0.5, "LC-ωPBE-D3(BJ)": -4.4, "CCSD(T)": -4.5, "ωB97M-V in C-PCM": -3.5}, "log10_of_the_dilute_rate_constant_from_the_separate_reactants_by_ωB97M-V_L_per_mol_s": -3.1}, {"celsius": 80, "barrier_by_ωB97M-V_kJ_per_mol": 100.9, "log10_of_the_rate_per_second_with_1_mol_per_L_of_etchant": {"ωB97M-V": -2.1, "PBE0-D3(BJ)": -1.0, "r²SCAN-D4": 1.0, "LC-ωPBE-D3(BJ)": -3.1, "CCSD(T)": -3.2, "ωB97M-V in C-PCM": -1.6}}], "net_reaction": {"about": "That bond's reaction with the neutral reagent, between separate molecules in the continuum with no explicit water, each at 1 mol/L but for water, which is pure. Against eight measured equilibria, ωB97M-V's net reactions are 28 kJ/mol (109%) too favourable for the four in which HF replaces a borate's OH, and 6 (47%) off on average for the rest. Against the NBS tables (Wagman et al., J. Phys. Chem. Ref. Data 11, Suppl. 2, 1982), ωB97M-V in SMD hydrates a lone HF 14 kJ/mol (43%) too weakly, and a water 4 kJ/mol (16%) too strongly, which by itself makes the side with HF too high.", "smiles": "F + F[SiH2][SiH3] >> F[SiH](F)[SiH3] + [H][H]", "free_energy_at_25_C_kJ_per_mol": {"ωB97M-V": -108.3, "PBE0-D3(BJ)": -98.9, "r²SCAN-D4": -114.7, "LC-ωPBE-D3(BJ)": -102.4, "CCSD(T)": -107.3, "ωB97M-V in C-PCM": -113.0}, "energy_without_thermal_terms_by_ωB97M-V_kJ_per_mol": -105.1}, "other_saddles_or_held_points": {"about": "These are the structures' own B3LYP-D4 energies, with no thermal terms, above the reactants' complex. None is on the paths above.", "list": [{"between": ["the products' complex", "an intermediate with the bond broken and a new group on the centre"], "is_a_saddle": true, "energy_kJ_per_mol": 71.5, "changing_bonds_ang": ["H–H 1.10", "O–H 1.17", "O–H 1.47", "O–H 1.05"]}, {"between": ["intermediate 1", "an intermediate with the bond broken and a new group on the centre"], "is_a_saddle": false, "energy_kJ_per_mol": 81.1, "changing_bonds_ang": ["Si–H 3.02"]}, {"between": ["an intermediate with the bond broken and a new group on the centre", "an intermediate with the bond broken and a new group on the centre"], "is_a_saddle": false, "energy_kJ_per_mol": 87.4, "changing_bonds_ang": ["Si–O 3.37"]}, {"between": ["the products' complex", "an intermediate with the bond broken and a new group on the centre"], "is_a_saddle": true, "energy_kJ_per_mol": 88.9, "changing_bonds_ang": ["Si–O 2.63", "H–H 1.12", "O–H 1.16"]}]}, "starts_in_the_search": 8307, "series": ["Si(SiH₃)–H, with H or F on the centre, in which what changes is the number of F groups on the centre", "SiH(SiH₃)F–H with each etchant"], "structures_ang": {"the separate cluster": ["F 0.768 0.328 -2.106", "Si 0.997 -0.154 -0.556", "Si -1.007 0.138 0.632", "H 2.106 0.674 -0.023", "H 1.417 -1.574 -0.622", "H -2.090 -0.667 0.011", "H -0.794 -0.316 2.031", "H -1.397 1.571 0.634"], "the reactants' complex": ["F 2.361 0.132 -0.417", "Si 1.516 1.064 0.636", "Si -0.324 2.076 -0.407", "H 2.519 2.092 1.037", "F -0.329 -0.839 -0.136", "O 1.035 -2.843 0.838", "O -2.364 -0.849 1.483", "O -0.336 -1.257 -2.700", "H 1.208 0.261 1.839", "H -0.129 3.554 -0.439", "H -1.584 1.815 0.333", "H -0.454 1.617 -1.812", "H 0.526 -2.066 0.480", "H 1.361 -2.545 1.699", "H -2.669 0.069 1.531", "H -1.593 -0.822 0.854", "H -0.341 -1.080 -1.719", "H -0.401 -0.379 -3.102"], "held point 1": ["F -1.648 -1.757 -2.236", "Si -0.856 -0.915 -1.065", "Si 1.377 -0.745 -1.779", "H -1.573 0.377 -0.969", "F 0.249 0.877 1.446", "O -2.231 0.969 2.191", "O 1.393 -1.322 2.195", "O 0.650 2.635 -0.416", "H -1.032 -1.707 0.174", "H 2.258 -0.208 -0.716", "H 1.452 0.132 -2.976", "H 1.849 -2.103 -2.160", "H -1.281 0.929 1.884", "H -2.755 0.830 1.389", "H 0.946 -0.482 1.892", "H 0.833 -2.034 1.854", "H -0.120 2.576 -0.998", "H 0.489 1.950 0.291"], "intermediate 1": ["F 0.356 -1.498 2.092", "Si 1.302 -0.909 0.689", "Si 0.898 1.350 1.231", "H 0.422 -1.689 -0.219", "F 2.202 -0.310 -0.782", "O 0.282 0.366 -2.562", "O -2.128 0.027 -1.212", "O -2.286 -0.819 1.470", "H 2.538 -1.561 1.194", "H 0.209 1.560 2.535", "H 2.182 2.109 1.292", "H 0.069 2.021 0.189", "H 0.388 1.306 -2.774", "H 1.040 0.154 -1.971", "H -1.260 0.135 -1.673", "H -2.630 -0.585 -1.771", "H -2.191 -0.549 0.530", "H -1.394 -1.109 1.742"], "saddle 1": ["F 1.934 2.061 -1.400", "Si 1.188 0.859 -0.540", "Si 2.672 0.361 1.193", "H 0.343 -0.683 0.590", "F 1.134 -0.260 -1.733", "O -1.574 -1.385 -2.463", "O -2.894 1.151 1.075", "O -1.888 -1.126 0.162", "H -0.138 1.460 -0.313", "H 3.895 1.209 1.167", "H 1.964 0.579 2.480", "H 3.079 -1.064 1.088", "H -0.655 -1.095 -2.565", "H -1.728 -1.330 -1.472", "H -2.184 1.782 0.884", "H -2.535 0.270 0.751", "H -0.539 -0.863 0.421", "H -2.073 -1.927 0.675"], "the products' complex": ["F 0.446 -1.544 0.045", "Si -1.117 -0.725 0.027", "Si -0.311 1.076 1.317", "H -0.691 -1.586 3.505", "F -2.691 0.075 -0.012", "O 1.049 0.989 -2.645", "O -0.988 -0.599 -1.666", "O 2.755 -0.309 -0.823", "H -1.750 -1.947 0.587", "H -1.207 1.371 2.473", "H 1.063 0.912 1.870", "H -0.290 2.317 0.485", "H 0.835 1.891 -2.361", "H 2.297 0.234 -1.502", "H 0.299 0.437 -2.315", "H -1.785 -0.212 -2.061", "H 2.015 -0.813 -0.429", "H 0.070 -1.569 3.504"]}, "run_times": ["search by a learned potential (OrbMol-v2) plus a model of solvation, 2 runs (10 to 18 atoms): 170 to 975 s each on 16 vCPUs (AMD EPYC, Intel Xeon).", "convergence of saddles, with the descents to their ends, by B3LYP-D4 in C-PCM water, in PySCF, 8 runs (18 atoms): 221 to 745 s each on 4 vCPUs (AMD EPYC, Intel Xeon).", "relaxation of the lowest candidates by B3LYP-D4 in C-PCM water, in PySCF, 8 runs (2 to 18 atoms): 12 to 342 s each on 4 vCPUs (AMD EPYC, Intel Xeon).", "vibrations by B3LYP-D4 in C-PCM water, in PySCF, 5 runs (18 atoms): 182 to 237 s each on 16 vCPUs (AMD EPYC).", "def2-TZVPD single points in PySCF, in four functionals in SMD water, and in ωB97M-V also in C-PCM and a vacuum, 15 runs (2 to 18 atoms): 5 to 336 s each on 4 vCPUs (AMD EPYC, Intel Xeon).", "search by a learned potential (OrbMol-v2) plus a model of solvation, 4 runs (2 to 8 atoms): 11 to 25 s each on 4 vCPUs (AMD EPYC).", "vibrations by B3LYP-D4 in C-PCM water, in PySCF, 5 runs (2 to 10 atoms): 4 to 75 s each on 4 vCPUs (AMD EPYC, Intel Xeon)."]}